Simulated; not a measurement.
{"formula": "Ba8In2Ga", "space_group": "C2/m", "property": "plasma frequency and Fermi velocity", "method": {"name": "r²SCAN", "program": "The DFT code and BoltzTraP2 26.3.1", "known_error": "In our tests on 28 metals, its plasma frequencies missed the measured ones by 13% in the median and were mostly too high, most of all in the magnets Fe and FeSn, at 1.7 and 2.6 times the measured."}, "notes": ["BoltzTraP2 interpolated the bands from 352 irreducible k-points. The sums over the Fermi surface are at 300 K, without spin–orbit coupling. The plasma frequency is Drude's, unscreened. All electrons are taken to have one mean free path λ, which isn't calculated. Correlations that make electrons heavier are left out.", "These are the figures of the magnetic order that is given, and can change much with that order."], "caution": "The crystal's structure or ground state is in some doubt; see the notes after the results.", "structure": {"cell": {"a": 21.217, "b": 6.051, "c": 8.301, "beta": 108.82}, "sites": [["Ba", "4i", 0.0975, 0, 0.4294], ["Ba", "4i", 0.1607, 0, 0.952], ["Ba", "4i", 0.2942, 0, 0.7035], ["Ba", "4i", 0.4735, 0, 0.2051], ["In", "4i", 0.3173, 0, 0.3014], ["Ga", "2a", 0, 0, 0]], "relaxed_in": "r²SCAN", "starting_structure": "a calculated one from the Alexandria database"}, "values": {"plasma_frequency_eV": 1.22, "rms_fermi_velocity_1e5_m_per_s": 2.21, "resistivity_times_mean_free_path_1e-16_ohm_m2": 79.4, "lowest_plasma_frequency_eV": 1.12, "highest_plasma_frequency_eV": 1.37, "resistivity_times_mean_free_path_along_best_axis_1e-16_ohm_m2": 69.3, "resistivity_times_mean_free_path_along_worst_axis_1e-16_ohm_m2": 90.4, "spin_polarisation_of_current_percent": 84}, "ground_state": {"method": "r²SCAN", "program": "dft", "energy_above_hull_meV_per_atom": 0, "magnetic_order": "ferromagnetic"}, "notes_on_the_results": {"notes": ["The plasma frequency is 1.37 eV at 3° from a, 1.16 along b and 1.12 at 3° from the normal to the ab plane, with a root mean square of 1.22.", "The resistivity times λ is 69.3 × 10⁻¹⁶ Ω m² along a, 81.3 along b and 90.4 normal to the ab plane, with a harmonic mean of 79.4.", "The mean plasma frequency is 1.17 eV for the majority spin and 0.35 eV for the minority spin, which add in squares. In these sums the two spins have 0.49 and 0.05 states per eV and atom, with root-mean-square velocities of 2.22 and 2.13 × 10⁵ m/s. With one relaxation time, the current's spin polarisation is 84%, in favour of the majority spin.", "The remaining notes are on the crystal's structure and ground state.", "DFT often gives a metal weak moments that the real one lacks, so this one's may not be real."]}, "run_times": {"this_property": ["r²SCAN single point with band energies, 5 runs (11 atoms, 200 k-points, spin-polarised): from 47 s (bands at 58 k-points) to 92 s (bands at 320 k-points) on 16 vCPUs (AMD EPYC), summing to 5.8 min.", "BoltzTraP2, band interpolation and Boltzmann transport, 3 runs (11 atoms): from 3 s (14 bands, 58 irreducible k-points) to 5 s (15 bands, 352 irreducible k-points) on 4 vCPUs (AMD EPYC), summing to 11 s.", "Together these used 94 vCPU-minutes."]}}